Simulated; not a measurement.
{"formula": "Ni2RuZn", "space_group": "P4/mmm", "property": "magnetic moments under pressure", "method": {"name": "r²SCAN, from cells of slightly less and more volume with the shape and atoms relaxed, at 0 K", "program": "dft", "known_error": "In our tests of r²SCAN on three strongly magnetic metals, the net moment's fall with pressure was within 12% of the measured one in two of them, but three times too small in YFe₂, and in 29 crystals whose d ln m/d ln V was 1 or more, another meta-GGA found no magnetic order in half, and typically differed by a factor of two in the rest."}, "caution": "The crystal's structure or ground state is in some doubt; see the notes after the results.", "structure": {"cell": {"a": 2.586, "c": 7.098}, "sites": [["Ni", "2g", 0, 0, 0.2523], ["Ru", "1c", 0.5, 0.5, 0], ["Zn", "1d", 0.5, 0.5, 0.5]], "relaxed_in": "r²SCAN", "starting_structure": "a calculated one from the Alexandria database"}, "values": {"log_moment_slope_with_log_volume": 3.68, "hydrostatic_bulk_modulus_GPa": 207}, "ground_state": {"method": "r²SCAN", "program": "dft", "energy_above_hull_meV_per_atom": 92, "magnetic_order": "antiferromagnetic", "kind_of_order_is_decided_in_this_method": false}, "notes_on_the_results": {"notes": ["With 2% less and more volume (steps of 0.02 in ln V), and the shape and atoms relaxed, in the same magnetic order, the pressure changes by +4.33 and −3.93 GPa, which is a bulk modulus of 207 GPa. Each 1% of volume changes a by 0.30% and c by 0.39%.", "The integral of the spin density's size, which is 0.36 μB per atom, changes by −7.61% when squeezed and by +7.11% when stretched, so d ln m/d ln V is 3.68.", "The remaining notes are on the crystal's structure and ground state.", "The magnetic order is undecided, since the lowest states are too close to rank with confidence. DFT often gives a metal weak moments that the real one lacks, so this one's may not be real.", "The ground state leaves out spin–orbit coupling, which is strong on Ru, and can change or remove the moments, and with them the order and any gap."]}, "run_times": {"this_property": ["r²SCAN relaxation in a fixed cell, 5 runs (8 atoms, 900 k-points, spin-polarised): from 9 s (1 step) to 18 s (2 steps) on 16 vCPUs (Intel Xeon), summing to 68 s."]}}